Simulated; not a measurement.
{"formula": "ZrGeTeSe3", "space_group": "Cmc2_1", "property": "lattice thermal conductivity", "of": {"temperature_K": 300}, "method": {"name": "the phonons' Boltzmann equation with three-phonon, four-phonon and isotope scattering, and wave-like tunnelling between branches, on forces from r²SCAN+rVV10", "program": "The DFT code, phono3py 4.13 and FourPhonon 1.3, with our own scripts for the force constants", "known_error": "In our test of r²SCAN+rVV10 near 300 K on 14 crystals of layers or chains, and none of molecules, it was typically a factor of 1.4 from the measured value, and mostly too high."}, "notes": ["Te and Se are ordered here on sites with like surroundings, over which a real sample may mix them at random. The conductivity is the ordered model's. Scattering by disorder is left out, so the disordered alloy's may be several times lower, above all where it mixes unlike masses.", "The conductivity is a mean over directions, for the perfect lattice as it is at 0 K, whether or not that survives to this temperature.", "The force constants were fitted to the forces in 118 randomly displaced supercells, with Born charges found by perturbation theory with r²SCAN.", "Across weak bonds the value is the least sure: in three layered crystals, other random supercells moved it by 11 to 24%, and the ratio of the best direction to the worst by up to 37%.", "The strongest bonds set the cubic forces' share, which says little of a loosely held atom.", "The carriers' medians are weighted by the heat that each mode carries, and that of the free path needn't be the product of the other two. These medians follow whichever modes still carry the heat, so more scattering can raise them.", "The carriers' speed along a direction is only its part that way, and the figures that name no direction are of the mean.", "Branches are counted from the lowest at each wavevector.", "The phonons' mesh has 510 wavevectors, and a listed mode's share of the heat is that of all its equivalent wavevectors together. The modes nearest Γ also stand for the longer waves that the mesh misses, so their shares, and those of the lowest frequencies, depend on the mesh.", "Tunnelling between branches is in the conductivity, and is left out of the shares of the heat and of the medians.", "The grains' walls are taken to scatter every phonon. The values by axis within one grain include tunnelling.", "An element's sites are numbered in the order in which the structure lists them.", "Wavevectors q are in the reciprocal axes of the conventional cell. After ≡ comes the shortest equivalent one.", "The values leave out spin–orbit coupling.", "The remaining notes are on the crystal's structure and ground state.", "Without spin–orbit coupling, a narrow gap in r²SCAN+rVV10 of a compound of Sb, Te, Hg or Tl can be too wide as well as too narrow."], "values": {"conductivity_W_per_m_K": 4.8, "conductivity_by_axis_W_per_m_K": {"a": 9.9, "b": 1.1, "c": 3.3}, "isotopically_pure_conductivity_W_per_m_K": 4.9, "conductivity_in_100_nm_grains_W_per_m_K": 2.9, "conductivity_by_axis_within_one_100_nm_grain_W_per_m_K": {"a": 6.4, "b": 0.53, "c": 1.8}, "frequency_below_which_heat_is_carried_in_100_nm_grains_cm-1": {"50%": 50, "90%": 99}, "percent_of_heat_by_the_lowest_three_branches_in_100_nm_grains": 56, "lattice_thermal_diffusivity_mm2_per_s": 3.1, "isochoric_heat_capacity_MJ_per_m3_K": 1.53, "heat_carriers": {"median_free_path_nm": 49, "median_speed_km_per_s": 1.8, "median_lifetime_ps": 24, "percent_of_heat_capacity_that_carries_half_the_heat": 1.7}, "heat_carriers_along_the_best_direction": {"median_speed_km_per_s": 1.7, "median_lifetime_ps": 21, "percent_of_heat_capacity_that_carries_half_the_heat": 1.9}, "heat_carriers_along_the_worst_direction": {"median_speed_km_per_s": 1.3, "median_lifetime_ps": 71, "percent_of_heat_capacity_that_carries_half_the_heat": 0.13}, "frequency_below_which_heat_is_carried_cm-1": {"50%": 38, "90%": 87}, "percent_of_heat_by_frequency_cm-1": {"0 to 20": 17, "20 to 40": 35, "40 to 60": 22, "60 to 80": 11, "80 to 100": 9, "100 to 120": 4, "over 120": 3}, "percent_of_heat_by_branch": {"1": 21, "2": 24, "3": 24, "4": 5, "5": 7, "6": 5, "7 to 36": 14}, "modes_that_carry_the_most_heat": [{"branch": 2, "at": "q = (1/17, 0, 0)", "equivalent_wavevectors": 2, "frequency_cm-1": 11, "speed_km_per_s": 2.1, "lifetime_ps": 450, "percent_of_heat": 3.2}, {"branch": 3, "at": "q = (1/17, 0, 0)", "equivalent_wavevectors": 2, "frequency_cm-1": 22, "speed_km_per_s": 4.2, "lifetime_ps": 110, "percent_of_heat": 3.1}, {"branch": 3, "at": "q = (1/17, 0, 1/5)", "equivalent_wavevectors": 4, "frequency_cm-1": 29, "speed_km_per_s": 3.5, "lifetime_ps": 57, "percent_of_heat": 2.6}, {"branch": 3, "at": "q = (1/17, 1/3, 0)", "equivalent_wavevectors": 4, "frequency_cm-1": 26, "speed_km_per_s": 3.6, "lifetime_ps": 49, "percent_of_heat": 2.5}, {"branch": 2, "at": "q = (0, 0, 1/5)", "equivalent_wavevectors": 2, "frequency_cm-1": 13, "speed_km_per_s": 2.1, "lifetime_ps": 250, "percent_of_heat": 2.4}, {"branch": 3, "at": "q = (1/17, 1/3, 1/5)", "equivalent_wavevectors": 8, "frequency_cm-1": 33, "speed_km_per_s": 2.8, "lifetime_ps": 29, "percent_of_heat": 1.6}, {"branch": 2, "at": "q = (1/17, 1/3, 1/5)", "equivalent_wavevectors": 8, "frequency_cm-1": 24, "speed_km_per_s": 2.3, "lifetime_ps": 39, "percent_of_heat": 1.4}, {"branch": 3, "at": "q = (0, 0, 1/5)", "equivalent_wavevectors": 2, "frequency_cm-1": 22, "speed_km_per_s": 3.1, "lifetime_ps": 58, "percent_of_heat": 1.3}], "heat_capacity_weighted_anharmonic_linewidth_percent_of_frequency": 1.1, "cubic_forces_at_classical_thermal_displacements_percent_of_harmonic": 17, "four_phonon_percent_of_heat_carrying_phonons_scattering": 4, "tunnelling_percent_of_conductivity": 1}, "structure": {"cell": {"a": 3.809, "b": 15.525, "c": 10.478}, "sites": [["Zr", "4a", 0, 0.1543, 0], ["Ge", "4a", 0, 0.2779, 0.2011], ["Te", "4a", 0, 0.4029, 0.6996], ["Se", "4a", 0, 0.1207, 0.7329], ["Se", "4a", 0, 0.2275, 0.4256], ["Se", "4a", 0, 0.4737, 0.4807]], "relaxed_in": "r²SCAN+rVV10", "starting_structure": "a calculated one from the Open Quantum Materials Database"}, "ground_state": {"method": "r²SCAN+rVV10", "program": "dft", "energy_above_hull_meV_per_atom": 15, "magnetic_order": "none"}, "notes_on_the_results": {"notes": ["The conductivity would be 5% higher without four-phonon scattering, and 6% lower in the relaxation-time approximation.", "Our own correction for the longest sound waves, which phono3py's mesh samples poorly, gives 11% of the conductivity.", "By the fitted force constants, the lowest optical mode at Γ is 47 cm⁻¹, with 44% of its kinetic energy on Te, 33% on Se (13% on Se1 and 11% on Se3) and 20% on Ge; and the lowest mode of the waves that double the cell, at the zone-boundary point q = (1, 0, 0) ≡ (0, 1, 0), is 22 cm⁻¹, moving the atoms mostly along a, with 43% of its kinetic energy on Se (15% on Se2 and 14% on Se3), 26% on Te, 17% on Zr and 14% on Ge. Under 40 cm⁻¹ the fit can be off by tens of cm⁻¹, and can hide a weak instability. A mode can be low because its atoms are heavy, so these shares needn't show which atom is held most loosely.", "A separate calculation of its harmonic spectrum, by frozen waves, found no imaginary mode at its own wavevectors."]}, "run_times": {"this_property": ["Drawing of randomly displaced supercells: 1 s on 4 vCPUs (AMD EPYC).", "r²SCAN+rVV10 single point, 122 runs: from 6 s (36 atoms, 2×2×2 k-mesh) to 76 s (60 atoms, 10 k-points) on 16 vCPUs, summing to 53 min.", "r²SCAN DFPT permittivity and Born charges with their ground state (12 atoms, 120 k-points, further k-points of its own for the field's response): 3.7 min on 16 vCPUs (Intel Xeon).", "phono3py and FourPhonon, phonon Boltzmann transport with three-phonon scattering and randomly sampled four-phonon processes, after a fit of force constants to given forces (12 atoms, 510 three-phonon q-points): 2.5 min on 16 vCPUs (AMD EPYC).", "Together these used 16 vCPU-hours."]}}